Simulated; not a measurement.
{"material": "amorphous SiO₂/largely crystalline HfO₂ with an oxide layer of 50% B and 50% Dy", "family": "dipole layers between amorphous silica and largely crystalline hafnia", "design": {"dopant": "B", "codopant": "Dy", "share": 50}, "added_cations_1e14_per_cm2": {"B": 3.63, "Dy": 3.63}, "method": "Learned potentials made this structure. NEP89 quenched the two films, and PET-MAD relaxed them, and then, with every mass set to 25 u, melted the middle of the stack at 5000 K, held it at 3200 K for 4.5 ps, cooled it to 1400 K in 9 ps and then to 100 K, and relaxed it. r²SCAN in our DFT code at 500 eV (PAW, Γ point, dipole correction) then relaxed it for up to 12 steps, towards 0.12 eV/Å. Atoms tagged 0 stayed where the potentials put them, and those tagged 2 moved as one body. The undoped stacks' and crystalline oxides' values were calculated beforehand in our DFT code, with the same PAW files. A threshold shift is the vacuum step of a blank, which is the same stack with a layer of HfO₂, less this stack's. The learned potential is poor for open 4f shells, so it melted Y in place of Dy, and only the DFT relaxation tells the two apart. There Dy is trivalent, with its 4f electrons held in the core, so their levels are left out of the gap.", "check_against_measurements": "This method missed its check: for six elements, differences between mean shifts were 0.32 V off, where 0.25 was allowed and predicting no change gives 0.44. That supports a large change's direction, and not its size. The other quantities are unchecked. No measured shift was compared for B. Measured with Dy alone, in other stacks: about −0.25 V from a 1 nm cap, of which an unknown share reached the interface (Van Elshocht et al., Journal of Vacuum Science and Technology B 27, 209, 2009).", "limits": "There is no silicon channel, gate metal or fixed charge, and the layer was put at the interface by hand. The potentials have no explicit long-range electrostatics. PET-MAD's energies favour large dipoles more than r²SCAN's do, so it probably exaggerates differences between layers. The slab's free faces can set its gap. The melt's height is fixed by an assumed volume for each oxide, which the added thickness mostly repeats.", "note": "This is one small glass. Its step scatters from glass to glass by 0.6 to 1.2 V, depending on the layer, so only the mean of many is a prediction. A state's shares are as our DFT code divides it among the atoms, and another division would give other shares.", "caution": "Some of these results are doubtful; see the notes after them.", "zero_of_the_shifts": "The blank only adds HfO₂ to HfO₂, which should shift nothing, yet its vacuum step lies 0.26 ± 0.05 V from that of the stack with no layer, for an unknown cause. So the zero of these shifts is unsure by about that much, and those from the blank were mostly more negative than the measured ones.", "threshold_shift_of_all_cells_V": {"mean": -0.361, "standard_error": 0.077, "cells": 128, "mean_from_the_stack_with_no_layer": -0.097}, "r2SCAN": {"vacuum_step_hafnia_less_silica_eV": -1.053, "slab_gap_eV": 4.545, "highest_filled_state_shares": {"Si": 0.0, "O": 0.95, "Hf": 0.05, "B": 0.0, "Dy": 0.0}, "lowest_empty_state_shares": {"Si": 0.0, "O": 0.44, "Hf": 0.53, "B": 0.0, "Dy": 0.03}, "threshold_shift_V": -0.42, "largest_force_left_eV_per_angstrom": 0.076, "dopants": {"B": {"effective_coordination_number": 3.22, "oxygen_bond_angstrom": 1.39, "share_of_its_oxygens_on_Si": 0.27, "share_of_its_oxygens_on_Hf": 0.36}, "Dy": {"effective_coordination_number": 5.89, "oxygen_bond_angstrom": 2.323, "share_of_its_oxygens_on_Si": 0.26, "share_of_its_oxygens_on_Hf": 0.57}}, "Si_O_Si_bridges": 44, "oxygens_on_one_Si": 8, "O_O_bonds": 0}, "structure_from_the_learned_potentials": {"cell_angstrom": [10.5, 10.5, 29.0], "elements": "Si Si O O O O O Si O O Si O O O Si O O O Si O O Si Si O O O O Si O O O O Si O Si O Si O Si O O O O O Si O Si Si Si O O Si Si O O O O O O Si O O O O O Si O Si Si O Si O O O O Hf O Hf Hf Hf O O O O O O Hf Hf Hf O O O Hf Hf Hf O O O O O Hf O O O O Hf Hf O O Hf O Hf O O O Hf Hf O O O Hf Hf O O Hf O Hf Hf O Hf O Hf O O O O O O O O O O O O O B B O Dy B O O O Dy O O Dy B Dy O O O O O", "tags": "00011101010000001100100100011011000111101101111110000000010110110001011022212212211211211212211211212222111122221212121212111122212211111111222211111111111111111111", "positions_angstrom": [[7.484, 8.54, 6.311], [7.099, 0.85, 6.3], [1.597, 6.34, 5.969], [5.931, 0.259, 12.115], [5.669, 4.048, 12.378], [8.51, 10.492, 11.528], [4.735, 9.194, 8.978], [1.536, 7.914, 11.149], [6.748, 2.186, 5.433], [0.51, 0.636, 11.01], [2.865, 2.581, 6.436], [6.34, 3.605, 7.544], [8.898, 7.745, 6.358], [1.711, 3.65, 5.999], [1.023, 4.974, 6.61], [5.766, 0.5, 7.199], [3.782, 2.402, 13.289], [8.072, 4.688, 11.871], [5.43, 6.338, 6.075], [4.28, 2.982, 5.796], [7.185, 2.35, 11.044], [6.027, 9.98, 8.45], [9.657, 0.68, 8.13], [9.947, 2.921, 11.575], [5.428, 6.012, 7.69], [2.886, 7.628, 7.926], [1.308, 4.886, 8.212], [3.966, 5.445, 14.676], [1.559, 6.53, 10.352], [9.919, 5.189, 6.419], [6.714, 0.257, 9.65], [10.332, 5.353, 12.81], [6.574, 5.019, 8.327], [10.076, 2.051, 8.924], [5.82, 3.424, 6.003], [1.6, 2.916, 10.177], [7.122, 0.744, 11.107], [4.746, 4.102, 15.153], [4.073, 3.793, 12.326], [6.456, 7.503, 5.645], [3.538, 1.122, 10.404], [9.973, 5.038, 10.132], [7.07, 8.876, 7.859], [3.355, 4.986, 13.189], [6.811, 3.917, 11.263], [6.44, 4.692, 9.885], [9.653, 4.519, 11.636], [4.259, 2.571, 14.982], [9.863, 9.989, 10.783], [3.097, 2.569, 8.036], [2.08, 8.963, 5.84], [1.762, 10.338, 6.67], [2.645, 7.499, 6.321], [8.332, 1.097, 7.32], [2.472, 10.2, 8.114], [7.482, 9.965, 5.499], [10.321, 6.966, 8.369], [2.565, 8.906, 10.356], [4.007, 6.961, 5.632], [0.571, 5.839, 9.286], [4.771, 9.888, 13.902], [2.395, 1.121, 5.915], [9.522, 9.968, 9.198], [3.823, 3.651, 10.719], [0.201, 0.15, 6.999], [9.241, 6.435, 7.248], [7.943, 5.784, 7.939], [0.248, 2.147, 10.414], [3.154, 8.936, 8.848], [0.028, 8.574, 11.233], [3.098, 2.501, 9.725], [5.884, 4.93, 5.347], [5.68, 4.193, 21.636], [5.683, 7.694, 21.63], [8.208, 0.7, 21.831], [0.17, 7.678, 19.55], [8.205, 7.698, 21.828], [4.424, 0.693, 23.214], [5.41, 0.689, 19.497], [9.674, 4.196, 23.226], [2.954, 7.69, 21.821], [4.305, 9.436, 19.862], [3.995, 7.837, 17.891], [0.433, 0.706, 21.632], [4.358, 5.665, 18.985], [1.442, 7.88, 17.812], [4.425, 4.191, 23.219], [8.211, 2.448, 18.417], [2.859, 9.412, 18.458], [5.714, 2.445, 23.594], [5.48, 1.623, 15.296], [0.429, 4.194, 21.643], [9.674, 7.696, 23.215], [9.372, 6.529, 14.14], [0.324, 4.177, 19.434], [3.274, 2.439, 23.648], [1.573, 9.414, 20.013], [9.564, 2.469, 19.911], [0.465, 9.448, 23.577], [6.747, 0.696, 17.982], [1.842, 9.444, 22.109], [0.432, 7.692, 21.632], [2.958, 0.696, 21.823], [3.275, 9.441, 23.635], [8.141, 9.61, 16.215], [0.18, 0.71, 19.56], [5.653, 4.209, 19.496], [1.787, 9.84, 13.831], [8.524, 5.951, 23.647], [9.677, 0.697, 23.217], [5.684, 0.704, 21.634], [1.838, 2.444, 22.122], [9.368, 7.967, 17.986], [5.713, 9.444, 23.581], [4.365, 2.554, 19.128], [7.09, 5.946, 22.119], [2.73, 2.244, 17.949], [8.205, 4.197, 21.84], [6.82, 2.391, 19.999], [3.275, 5.946, 23.645], [5.459, 7.618, 19.431], [7.092, 9.448, 22.118], [1.603, 2.371, 19.878], [1.648, 6.065, 19.834], [8.089, 9.511, 18.401], [1.906, 4.163, 18.012], [4.422, 7.691, 23.209], [1.837, 5.941, 22.122], [8.526, 9.447, 23.646], [2.717, 6.126, 17.856], [0.464, 5.948, 23.593], [7.09, 2.447, 22.124], [4.123, 0.365, 17.748], [9.301, 0.74, 18.025], [6.793, 9.517, 19.997], [0.814, 7.699, 14.457], [6.732, 5.958, 19.979], [6.777, 7.875, 18.015], [9.556, 9.488, 19.888], [1.545, 0.544, 17.969], [8.526, 2.446, 23.653], [5.713, 5.945, 23.586], [0.466, 2.443, 23.596], [2.954, 4.192, 21.837], [9.513, 3.908, 17.862], [1.587, 8.517, 13.689], [6.366, 6.935, 14.591], [9.647, 5.902, 19.551], [8.312, 5.913, 17.809], [7.757, 9.057, 14.902], [7.146, 10.181, 14.114], [6.602, 8.164, 15.162], [8.897, 8.491, 14.271], [10.3, 8.643, 16.128], [5.05, 6.61, 14.441], [2.22, 7.884, 12.59], [5.717, 10.23, 16.102], [5.984, 10.232, 13.406], [3.323, 0.155, 12.376], [6.895, 4.055, 17.967], [7.415, 6.154, 14.234], [3.004, 2.328, 15.973], [2.976, 5.872, 15.884], [9.622, 6.367, 16.029]]}, "structure_after_r2SCAN": {"cell_angstrom": [10.5, 10.5, 29.0], "elements": "Si Si O O O O O Si O O Si O O O Si O O O Si O O Si Si O O O O Si O O O O Si O Si O Si O Si O O O O O Si O Si Si Si O O Si Si O O O O O O Si O O O O O Si O Si Si O Si O O O O Hf O Hf Hf Hf O O O O O O Hf Hf Hf O O O Hf Hf Hf O O O O O Hf O O O O Hf Hf O O Hf O Hf O O O Hf Hf O O O Hf Hf O O Hf O Hf Hf O Hf O Hf O O O O O O O O O O O O O B B O Dy B O O O Dy O O Dy B Dy O O O O O", "tags": "00011101010000001100100100011011000111101101111110000000010110110001011022212212211211211212211211212222111122221212121212111122212211111111222211111111111111111111", "positions_angstrom": [[7.484, 8.54, 6.311], [7.099, 0.85, 6.3], [1.597, 6.34, 5.969], [5.8, 0.368, 11.948], [5.617, 4.059, 12.318], [8.462, 10.543, 11.512], [4.735, 9.194, 8.978], [1.476, 7.964, 11.15], [6.748, 2.186, 5.433], [0.494, 0.642, 11.042], [2.865, 2.581, 6.436], [6.34, 3.605, 7.544], [8.898, 7.745, 6.358], [1.711, 3.65, 5.999], [1.023, 4.974, 6.61], [5.766, 0.5, 7.199], [3.64, 2.52, 13.142], [8.064, 4.68, 11.876], [5.43, 6.338, 6.075], [4.28, 2.982, 5.796], [7.192, 2.398, 10.978], [6.027, 9.98, 8.45], [9.657, 0.68, 8.13], [9.949, 2.926, 11.588], [5.428, 6.012, 7.69], [2.886, 7.628, 7.926], [1.308, 4.886, 8.212], [3.833, 5.611, 14.43], [1.496, 6.54, 10.42], [9.919, 5.189, 6.419], [6.752, 0.29, 9.592], [10.306, 5.421, 12.738], [6.574, 5.019, 8.327], [10.076, 2.051, 8.924], [5.82, 3.424, 6.003], [1.584, 2.945, 10.187], [7.084, 0.802, 11.056], [4.641, 4.289, 14.928], [4.018, 3.869, 12.18], [6.456, 7.503, 5.645], [3.424, 1.122, 10.421], [9.948, 5.002, 10.092], [7.07, 8.876, 7.859], [3.275, 5.118, 12.931], [6.794, 3.947, 11.247], [6.44, 4.744, 9.884], [9.642, 4.523, 11.615], [4.155, 2.748, 14.802], [9.812, 10.016, 10.795], [3.097, 2.569, 8.036], [2.08, 8.963, 5.84], [1.762, 10.338, 6.67], [2.645, 7.499, 6.321], [8.332, 1.097, 7.32], [2.472, 10.2, 8.114], [7.482, 9.965, 5.499], [10.321, 6.966, 8.369], [2.5, 8.905, 10.314], [4.007, 6.961, 5.632], [0.562, 5.835, 9.295], [4.587, 10.062, 13.748], [2.395, 1.121, 5.915], [9.523, 9.978, 9.204], [3.843, 3.682, 10.571], [0.201, 0.15, 6.999], [9.241, 6.435, 7.248], [7.943, 5.784, 7.939], [0.239, 2.162, 10.417], [3.154, 8.936, 8.848], [-0.046, 8.588, 11.238], [3.068, 2.502, 9.698], [5.884, 4.93, 5.347], [5.544, 4.398, 21.352], [5.546, 7.899, 21.345], [8.072, 0.905, 21.546], [0.052, 7.885, 19.259], [8.069, 7.903, 21.543], [4.288, 0.898, 22.929], [5.283, 0.89, 19.226], [9.537, 4.401, 22.941], [2.818, 7.895, 21.536], [4.163, 9.639, 19.58], [3.869, 8.037, 17.61], [0.297, 0.911, 21.348], [4.229, 5.858, 18.691], [1.315, 8.07, 17.504], [4.289, 4.396, 22.935], [8.087, 2.656, 18.141], [2.726, 9.614, 18.166], [5.577, 2.65, 23.309], [5.369, 1.793, 15.109], [0.293, 4.399, 21.358], [9.538, 7.902, 22.93], [9.156, 6.657, 13.888], [0.183, 4.389, 19.154], [3.138, 2.644, 23.364], [1.445, 9.605, 19.722], [9.43, 2.674, 19.633], [0.329, 9.653, 23.292], [6.62, 0.882, 17.715], [1.706, 9.649, 21.825], [0.295, 7.897, 21.347], [2.822, 0.902, 21.539], [3.139, 9.646, 23.35], [8.018, 9.787, 15.974], [0.046, 0.911, 19.281], [5.512, 4.404, 19.222], [1.517, 9.866, 14.157], [8.388, 6.156, 23.363], [9.541, 0.902, 22.932], [5.548, 0.909, 21.35], [1.702, 2.649, 21.838], [9.254, 8.168, 17.704], [5.577, 9.65, 23.297], [4.232, 2.757, 18.877], [6.954, 6.151, 21.834], [2.59, 2.45, 17.721], [8.069, 4.402, 21.555], [6.692, 2.592, 19.717], [3.139, 6.151, 23.36], [5.316, 7.821, 19.151], [6.956, 9.653, 21.833], [1.466, 2.575, 19.609], [1.525, 6.279, 19.542], [7.979, 9.707, 18.145], [1.768, 4.365, 17.754], [4.286, 7.896, 22.924], [1.701, 6.146, 21.837], [8.39, 9.652, 23.361], [2.583, 6.324, 17.582], [0.328, 6.153, 23.309], [6.953, 2.652, 21.84], [3.995, 0.576, 17.488], [9.172, 0.943, 17.752], [6.659, 9.722, 19.721], [0.591, 7.659, 14.232], [6.602, 6.162, 19.684], [6.634, 8.095, 17.749], [9.424, 9.689, 19.622], [1.414, 0.754, 17.71], [8.39, 2.651, 23.368], [5.577, 6.15, 23.301], [0.329, 2.648, 23.312], [2.818, 4.398, 21.552], [9.369, 4.132, 17.605], [1.412, 8.599, 13.722], [6.177, 7.164, 14.271], [9.522, 6.116, 19.298], [8.121, 6.12, 17.611], [7.618, 9.225, 14.679], [6.973, 10.351, 13.932], [6.463, 8.331, 14.944], [8.757, 8.672, 14.024], [10.174, 8.867, 15.821], [4.852, 6.833, 14.199], [2.18, 8.251, 12.579], [5.591, 10.379, 15.92], [5.805, 10.39, 13.238], [3.028, 0.224, 12.371], [6.746, 4.246, 17.693], [7.176, 6.435, 13.737], [2.876, 2.541, 15.755], [2.816, 6.027, 15.612], [9.265, 6.5, 15.763]]}, "notes_on_the_results": {"known_limit": "Where our DFT code holds a lanthanide's 4f shell in the core, it uses pslibrary's PAW files with an added f projector. That projector was set by agreement with VASP, so a repeat in VASP isn't wholly independent. "}, "run_times": ["melt and quench of 2 cells with the learned potential PET-MAD, 64 runs (164 atoms): 2,063 to 5,415 s each on 4 vCPUs (AMD EPYC, Intel Xeon).", "r²SCAN relaxation in our DFT code, 128 runs (164 atoms): 121 to 945 s each on 16 vCPUs (AMD EPYC, Intel Xeon).", "HSE06 single point in our DFT code, 4 runs (164 atoms): 488 to 1,310 s each on 16 vCPUs (AMD EPYC, Intel Xeon)."]}